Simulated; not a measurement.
{"formula": "Sc2O3", "space_group": "Ia-3", "property": "effective masses", "method": {"name": "r²SCAN without spin–orbit coupling or phonons, as the bare bands' conductivity masses, averaged over each edge's carriers at 300 K", "program": "Our DFT code and BoltzTraP2 26.3.1"}, "notes": ["The distance to the next band is the least at one k-point, among the states within 0.1 eV of the edge.", "The remaining notes are on the crystal's structure and ground state.", "The gap in r²SCAN is typically 20 to 30% too narrow, by our tests."], "caution": "Some of these results are doubtful; see the notes after them.", "structure": {"cell": {"a": 9.836}, "sites": [["Sc", "8a", 0, 0, 0], ["Sc", "24d", 0.2859, 0, 0.25], ["O", "48e", 0.0955, 0.1415, 0.6311]], "relaxed_in": "r²SCAN", "starting_structure": "a measured one from the Crystallography Open Database"}, "values": {"electron_mass_mₑ": 1.2, "electron_density_of_states_mass_mₑ": 1.1, "effective_density_of_conduction_states_at_300_K_per_cm3": 3.1e+19, "conduction_bottom_at": "Γ", "distance_to_the_next_conduction_band_eV": 0.44, "hole_mass_mₑ": 3.5, "hole_density_of_states_mass_mₑ": 11, "effective_density_of_valence_states_at_300_K_per_cm3": 8.9e+20, "valence_top_at": "Γ", "distance_to_the_next_valence_band_eV": 0.0}, "ground_state": {"method": "r²SCAN", "program": "our DFT code", "energy_above_hull_meV_per_atom": 0, "magnetic_order": "none"}, "notes_on_the_results": {"notes": ["Three bands meet at the valence top.", "The remaining notes are on the crystal's structure and ground state.", "Only estimates put some other structures of this formula higher, so one may still be lower. They rest partly on a stored DFT result in ABINIT's r²SCAN, shifted by a fit to the scale of our DFT code's r²SCAN, and partly on a structure that a learned potential relaxed, and DFT didn't."], "on_the_method": {"known_error": "We have no test on bands as narrow as its holes', whose masses depend strongly on the functional, and whose real carriers often hop as small polarons, while in our tests the electrons' masses of 12 semiconductors were 8% off HSE06's."}}, "run_times": {"this_property": ["Our DFT code, r²SCAN single point with band energies, 6 runs (40 atoms, 3×3×3 k-mesh): from 11 s (bands at 13 k-points) to 85 s (bands at 320 k-points) on 16 vCPUs, summing to 4.5 min.", "Our DFT code, r²SCAN single point with band energies (40 atoms, 3×3×3 k-mesh, bands at 1 k-point): 12 s on 4 vCPUs (Intel Xeon).", "BoltzTraP2, band interpolation and Boltzmann transport (40 atoms, 14 bands, 303 irreducible k-points): 8 s on 4 vCPUs (Intel Xeon).", "Together these used 73 vCPU-minutes."]}}